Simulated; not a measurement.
{"formula": "PbCrF5", "space_group": "C2/c", "property": "band gap", "method": {"name": "HSE06, without phonons or spin–orbit coupling, but for the values that name the coupling", "program": "dft", "known_error": "In our tests on 44 magnetic insulators of 3d metals, HSE06 missed the measured gap, mostly an edge of absorption, by 0.7 eV on average, and was usually too wide."}, "notes": ["Whether the gap is direct is judged in the zone of the magnetic cell, which is twice as large as the crystal's primitive cell and folds its bands.", "Excitations within a partly filled d shell can absorb light far below this gap.", "That is with the moments along c, and is only an estimate, since a magnet's band edges may be other states in the two methods.", "The remaining notes are on the crystal's structure and ground state.", "r²SCAN+U can choose the wrong magnetic order, or give one to a crystal that really has none."], "caution": "The crystal's structure or ground state is in some doubt; see the notes after the results.", "structure": {"cell": {"a": 8.626, "b": 6.837, "c": 7.674, "beta": 108.59}, "sites": [["Pb", "4e", 0, 0.4674, 0.25], ["Cr", "4a", 0, 0, 0], ["F", "4e", 0, 0.0589, 0.25], ["F", "8f", -0.0415, 0.2732, 0.9446], ["F", "8f", 0.2259, -0.0503, 0.5756]], "relaxed_in": "r²SCAN+U (U = 1 eV on Cr)", "starting_structure": "a calculated one from the Alexandria database"}, "values": {"band_gap_eV": 4.9, "gap_type": "indirect", "least_direct_gap_eV": 4.95, "band_gap_with_spin_orbit_eV": 4.86, "sizes_of_the_largest_moments_within_atomic_spheres_μB": {"Cr": 2.4}}, "ground_state": {"method": "r²SCAN+U", "program": "dft", "energy_above_hull_meV_per_atom": 40, "band_gap_eV": 3.24, "band_gap_with_spin_orbit_eV": 3.2, "magnetic_order": "antiferromagnetic"}, "notes_on_the_results": {"notes": ["The gap with spin–orbit coupling is HSE06's, less the 0.04 eV that the coupling takes from the gap in r²SCAN+U on this structure.", "The remaining notes are on the crystal's structure and ground state.", "The crystal's relaxation moved far from the starting structure."]}, "run_times": {"this_property": ["HSE06 single point with band energies (28 atoms, 18 k-points, bands at 7 k-points, spin-polarised): 2.8 min on 16 vCPUs (Intel Xeon)."]}}